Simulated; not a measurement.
{"material": "Bi on GaAs(001)", "family": "semiconductors under one contact", "design": {"semiconductor": "GaAs", "face": "(001)", "contact": "Bi"}, "name": "Bi on GaAs(001)", "semiconductor": "GaAs", "semiconductor_face": "(001)", "contact": "Bi", "contact_structure": "arsenic type", "contact_space_group": "R-3m", "spin": "none, so any magnetic order is left out", "terminating_element": null, "segregated_element": null, "method": "Periodic cells of alternating semiconductor and contact, each with two interfaces and its own orientation of the contact, which takes the strain. The learned potential PET-MAD chose each cell's endings and arrangement. Our DFT code then relaxed all but the semiconductor's middle in r²SCAN (PAW, 480 eV). A barrier joins r²SCAN's Fermi level to the bulk's HSE06 band edges through the electrostatic potential in that middle, with spin–orbit coupling in the valence edge. It and the interface energy are means of the cell's two interfaces. The interface energy is against the bulk semiconductor and the strained contact, whose strain energy is the learned potential's, at the chemical potentials given, and against the pure element for any added atoms. A relaxation has settled once its forces are under 0.12 eV/Å and the next step promises under 0.03 eV, or once they are under 0.35 eV/Å and two steps have gained under 0.03 eV.", "check_against_measurements": {"summary": "The calculated electron barriers were compared with 84 published values, for cleanly laid metals and a few silicides on 16 semiconductors, and their difference between two semiconductors under one contact was 0.42 eV off (root mean square), or 0.38 eV without two partly finished cases. Diamond, SiC, GaN and ZnO were then set aside, as their barriers had been 0.6 to 1.2 eV off in separate checks of changing the contact, and on the other eleven it was 0.30 eV off, against 0.58 eV for predicting none, with barriers that were 0.16 eV too low on average, and nearly 0.4 eV on ZnS, ZnTe and CdTe. The difference between two contacts on one III–V crystal was worse than predicting none, and so was that between two nitrides or other such compounds on Si or Ge. On Ge, counting a later comparison, six of the seven contacts that were calculated under 0.35 eV measure 0.49 to 0.60. The ordered alloys, InAs, GaSb, AlSb, AlP, BP, BAs, BeTe, CdSe, the polar faces of CdS, compound contacts on any of these but Si and Ge, hole barriers, interface energies and the effect of changing the face are unchecked.", "properties": {"electron barrier": {"bar": "missed, with an error in a change of 0.42 eV, against a bar of 0.40 and 1.50 for predicting no change, once two partly finished cases are counted", "least_change_taken_as_resolved": "0.45 eV"}}, "failed": {"a barrier's change between two contacts on one III–V crystal": "an error in a change of 0.22 eV, against a bar of 0.40 and 0.17 for predicting no change", "a barrier's change between two nitrides or other such compounds on Si or Ge": "an error in a change of 0.36 eV, against a bar of 0.40 and 0.26 for predicting no change"}}, "notes": ["arsenic's chemical potential is against its layers as r²SCAN relaxed them, which lie much further apart than in grey arsenic", "every interface is clean and at 0 K; the search lets the outer 3 to 4 Å of each crystal mix, which for a reactive metal can take up most or all of the contact, as that may be only 11 Å thick", "the search is short and can miss the lowest arrangement, and the barriers have no image lowering or band bending", "VASP supplied the band edges' small steps from the k-mesh to the true extrema, and the spin–orbit shift", "the k-mesh is shifted to leave out the zone's centre, so states at a band's very edge aren't sampled; a negative barrier means that the Fermi level lies in the band, and its size is rough"], "caution": "Some of these results are doubtful; see the notes after them.", "electron_barrier_eV": 0.57, "hole_barrier_eV": 0.66, "hse06_band_gap_eV": 1.23, "interface_energy_J_per_m2": 0.69, "values_are": "means over the cells", "cells_without_a_result": 0, "barrier_standard_error_eV": 0.15, "barrier_standard_error_is": "from these cells' scatter", "chemical_potentials_against_the_elements_eV": {"Ga": -0.45, "As": -0.45, "Bi": 0.0}, "cells": [{"contact_face": "(0001)", "contact_strains_percent": [6.2, 2.2], "area_angstrom2": 96.5, "formula": "As54Bi42Ga48", "electron_barrier_eV": 0.17, "hole_barrier_eV": 1.06, "interface_energy_J_per_m2": 0.62, "k_mesh": [4, 2, 1], "largest_force_eV_per_angstrom": 0.069, "relaxation_settled": true, "thickest_mixed_layer_angstrom": 0.0, "contact_atoms": 42, "contact_atoms_over_3.6_angstrom_from_the_semiconductors": 30, "structure_from_the_learned_potential": {"lattice_angstrom": [[-8.019, 0.0, 0.0], [-4.01, -12.029, 0.0], [-0.514, 0.612, 41.6]], "species": ["Bi", "Bi", "Bi", "Bi", "Bi", "Bi", "Bi", "Bi", "Bi", "Bi", "Bi", "As", "As", "As", "As", "As", "As", "Ga", "Ga", "Ga", "Ga", "Ga", "Ga", "As", "As", "As", "As", "As", "As", "Ga", "Ga", "Ga", "Ga", "Ga", "Ga", "As", "As", "As", "As", "As", "As", "Ga", "Ga", "Ga", "Ga", "Ga", "Ga", "As", "As", "As", "As", "As", "As", "Ga", "Ga", "Ga", "Ga", "Ga", "Ga", "As", "As", "As", "As", "As", "As", "Ga", "Ga", "Ga", "Ga", "Ga", "Ga", "As", "As", "As", "As", "As", "As", "Ga", "Ga", "Ga", "Ga", "Ga", "Ga", "As", "As", "As", "As", "As", "As", "Ga", "Ga", "Ga", "Ga", "Ga", "Ga", "As", "As", "As", "As", "As", "As", "Ga", "Ga", "Ga", "Ga", "Ga", "Ga", "As", "As", "As", "As", "As", "As", "Bi", "Bi", "Bi", "Bi", "Bi", "Bi", "Bi", "Bi", "Bi", "Bi", "Bi", "Bi", "Bi", "Bi", "Bi", "Bi", "Bi", "Bi", "Bi", "Bi", "Bi", "Bi", "Bi", "Bi", "Bi", "Bi", "Bi", "Bi", "Bi", "Bi", "Bi"], "cartesian_positions_angstrom": [[-5.987, -9.596, -16.208], [-1.972, -2.315, -16.191], [-6.025, 0.077, -16.132], [-10.006, -7.125, -16.096], [-6.001, -4.773, -16.096], [-0.451, -0.006, -13.268], [-3.57, -0.009, -13.238], [-4.452, -7.996, -13.222], [-8.474, -4.05, -13.228], [-3.573, -4.047, -13.209], [-7.569, -8.001, -13.213], [-4.072, -10.033, -11.381], [-8.084, -2.014, -11.387], [-3.95, -2.017, -11.364], [-7.957, -10.028, -11.365], [-4.002, -6.028, -11.323], [-8.012, -6.017, -11.328], [-6.023, -2.01, -9.991], [-10.03, -10.03, -9.989], [-10.016, -6.094, -9.903], [-6.008, -5.946, -9.905], [-6.008, -10.022, -9.878], [-1.999, -2.017, -9.881], [-6.016, -0.006, -8.58], [-6.012, -7.99, -8.532], [-2.001, -4.05, -8.533], [-6.014, -3.966, -8.514], [-10.022, -8.075, -8.513], [-2.003, -0.006, -8.504], [-8.028, -12.032, -7.092], [-12.02, -12.031, -7.089], [-3.999, -4.007, -7.082], [-8.008, -8.028, -7.08], [-4.017, -8.025, -7.079], [-8.027, -4.008, -7.079], [-8.019, -6.019, -5.684], [-8.018, -2.004, -5.682], [-4.009, -6.016, -5.684], [-4.01, -2.004, -5.684], [-8.02, -10.032, -5.683], [-4.008, -10.03, -5.683], [-6.015, -10.024, -4.253], [-6.015, -6.015, -4.253], [-10.024, -10.024, -4.253], [-10.024, -6.015, -4.253], [-2.005, -2.005, -4.253], [-6.015, -2.005, -4.253], [-6.015, -8.019, -2.835], [-6.015, -4.01, -2.835], [-10.024, -8.019, -2.835], [-2.005, -4.01, -2.835], [-2.005, 0.0, -2.835], [-6.015, 0.0, -2.835], [-4.01, -12.029, -1.418], [-4.01, -8.019, -1.418], [-8.019, -12.029, -1.418], [-8.019, -8.019, -1.418], [-8.019, -4.01, -1.418], [-4.01, -4.01, -1.418], [-4.01, -10.024, 0.0], [-4.01, -6.015, 0.0], [-8.019, -10.024, 0.0], [-8.019, -6.015, 0.0], [-8.019, -2.005, 0.0], [-4.01, -2.005, 0.0], [-6.015, -2.005, 1.418], [-10.024, -10.024, 1.418], [-2.005, -2.005, 1.418], [-6.015, -10.024, 1.418], [-6.015, -6.015, 1.418], [-2.005, -6.015, 1.418], [-10.024, -12.029, 2.835], [-10.024, -8.019, 2.835], [-6.015, -12.029, 2.835], [-6.015, -8.019, 2.835], [-6.015, -4.01, 2.835], [-2.005, -4.01, 2.835], [-4.01, -4.01, 4.253], [-8.019, -12.029, 4.253], [-8.019, -4.01, 4.253], [-4.01, -12.029, 4.253], [-4.01, -8.019, 4.253], [-8.019, -8.019, 4.253], [-4.011, -2.006, 5.685], [-8.021, -10.026, 5.682], [-8.021, -2.005, 5.676], [-4.011, -10.024, 5.68], [-4.011, -6.014, 5.685], [-8.021, -6.016, 5.677], [-2.001, -5.984, 7.084], [-10.028, -10.049, 7.084], [-6.016, -9.994, 7.084], [-2.0, -2.03, 7.084], [-6.022, -6.039, 7.084], [-6.023, -1.975, 7.084], [-6.009, -12.028, 8.47], [-10.02, -8.018, 8.47], [-6.028, -4.008, 8.471], [-1.987, -4.008, 8.58], [-6.02, -8.017, 8.579], [-10.034, -12.028, 8.578], [-4.071, -4.006, 9.892], [-3.947, -0.01, 9.907], [-3.944, -8.002, 9.913], [-8.087, -8.028, 9.933], [-4.079, -12.019, 9.938], [-7.949, -4.01, 9.956], [-4.032, -2.013, 11.325], [-4.033, -5.996, 11.329], [-8.008, -10.045, 11.347], [-4.0, -9.998, 11.354], [-8.036, -6.029, 11.386], [-8.028, -1.992, 11.389], [-2.052, -2.44, 13.211], [-2.058, -5.561, 13.213], [-5.998, -9.574, 13.214], [-6.014, -1.546, 13.227], [-6.022, -6.449, 13.227], [-10.003, -10.451, 13.214], [-4.077, -4.098, 16.122], [-8.036, -11.327, 16.136], [-4.035, -8.908, 16.156], [-8.055, -6.537, 16.174], [-8.054, -1.653, 16.188], [-9.343, -8.95, 17.657], [-5.352, -6.492, 17.668], [-9.404, -4.095, 17.639], [-5.34, -1.682, 17.664], [-5.346, -11.272, 17.674], [-2.61, -6.497, 20.035], [-6.615, -4.138, 20.035], [-2.625, -1.735, 20.048], [-10.635, -11.342, 20.03], [-6.637, -8.937, 20.048], [-7.943, -11.341, 21.557], [-3.916, -8.92, 21.538], [-7.944, -6.506, 21.559], [-3.936, -4.129, 21.57], [-7.929, -1.716, 21.537], [-9.248, -8.943, 23.95], [-5.18, -6.515, 23.949], [-1.17, -4.168, 23.945], [-5.236, -1.727, 23.968], [-5.172, -11.36, 23.877]]}, "structure_relaxed_in_r2scan": {"lattice_angstrom": [[-8.019, 0.0, 0.0], [-4.01, -12.029, 0.0], [-0.392, 0.619, 41.19]], "species": ["Bi", "Bi", "Bi", "Bi", "Bi", "Bi", "Bi", "Bi", "Bi", "Bi", "Bi", "As", "As", "As", "As", "As", "As", "Ga", "Ga", "Ga", "Ga", "Ga", "Ga", "As", "As", "As", "As", "As", "As", "Ga", "Ga", "Ga", "Ga", "Ga", "Ga", "As", "As", "As", "As", "As", "As", "Ga", "Ga", "Ga", "Ga", "Ga", "Ga", "As", "As", "As", "As", "As", "As", "Ga", "Ga", "Ga", "Ga", "Ga", "Ga", "As", "As", "As", "As", "As", "As", "Ga", "Ga", "Ga", "Ga", "Ga", "Ga", "As", "As", "As", "As", "As", "As", "Ga", "Ga", "Ga", "Ga", "Ga", "Ga", "As", "As", "As", "As", "As", "As", "Ga", "Ga", "Ga", "Ga", "Ga", "Ga", "As", "As", "As", "As", "As", "As", "Ga", "Ga", "Ga", "Ga", "Ga", "Ga", "As", "As", "As", "As", "As", "As", "Bi", "Bi", "Bi", "Bi", "Bi", "Bi", "Bi", "Bi", "Bi", "Bi", "Bi", "Bi", "Bi", "Bi", "Bi", "Bi", "Bi", "Bi", "Bi", "Bi", "Bi", "Bi", "Bi", "Bi", "Bi", "Bi", "Bi", "Bi", "Bi", "Bi", "Bi"], "cartesian_positions_angstrom": [[-6.028, -9.642, -16.003], [-2.022, -2.313, -15.985], [-6.1, 0.061, -15.943], [-10.071, -7.122, -15.858], [-6.064, -4.814, -15.834], [-0.47, -0.007, -13.396], [-3.555, -0.004, -13.343], [-4.425, -8.017, -13.243], [-8.436, -4.024, -13.232], [-3.568, -4.031, -13.212], [-7.571, -8.023, -13.222], [-4.064, -10.064, -11.42], [-8.078, -1.97, -11.413], [-3.959, -1.986, -11.406], [-7.964, -10.052, -11.404], [-3.985, -6.031, -11.336], [-7.996, -6.012, -11.341], [-6.027, -2.009, -10.012], [-10.034, -10.018, -10.014], [-10.002, -6.076, -9.923], [-5.996, -5.948, -9.927], [-6.003, -10.023, -9.925], [-2.0, -2.006, -9.924], [-6.015, 0.001, -8.576], [-6.008, -7.994, -8.53], [-1.998, -4.032, -8.526], [-6.008, -3.965, -8.509], [-10.016, -8.061, -8.509], [-2.005, 0.0, -8.498], [-8.032, -12.028, -7.108], [-12.017, -12.029, -7.107], [-3.997, -4.005, -7.096], [-8.005, -8.024, -7.095], [-4.012, -8.025, -7.097], [-8.022, -4.003, -7.094], [-8.018, -6.014, -5.677], [-8.017, -2.0, -5.674], [-4.009, -6.015, -5.678], [-4.01, -2.0, -5.676], [-8.02, -10.028, -5.676], [-4.007, -10.028, -5.676], [-6.015, -10.024, -4.253], [-6.015, -6.015, -4.253], [-10.024, -10.024, -4.253], [-10.024, -6.015, -4.253], [-2.005, -2.005, -4.253], [-6.015, -2.005, -4.253], [-6.015, -8.019, -2.835], [-6.015, -4.01, -2.835], [-10.024, -8.019, -2.835], [-2.005, -4.01, -2.835], [-2.005, 0.0, -2.835], [-6.015, 0.0, -2.835], [-4.01, -12.029, -1.418], [-4.01, -8.019, -1.418], [-8.019, -12.029, -1.418], [-8.019, -8.019, -1.418], [-8.019, -4.01, -1.418], [-4.01, -4.01, -1.418], [-4.01, -10.024, 0.0], [-4.01, -6.015, 0.0], [-8.019, -10.024, 0.0], [-8.019, -6.015, 0.0], [-8.019, -2.005, 0.0], [-4.01, -2.005, 0.0], [-6.015, -2.005, 1.418], [-10.024, -10.024, 1.418], [-2.005, -2.005, 1.418], [-6.015, -10.024, 1.418], [-6.015, -6.015, 1.418], [-2.005, -6.015, 1.418], [-10.024, -12.029, 2.835], [-10.024, -8.019, 2.835], [-6.015, -12.029, 2.835], [-6.015, -8.019, 2.835], [-6.015, -4.01, 2.835], [-2.005, -4.01, 2.835], [-4.01, -4.01, 4.253], [-8.019, -12.029, 4.253], [-8.019, -4.01, 4.253], [-4.01, -12.029, 4.253], [-4.01, -8.019, 4.253], [-8.019, -8.019, 4.253], [-4.01, -2.006, 5.687], [-8.019, -10.026, 5.682], [-8.019, -2.003, 5.674], [-4.009, -10.023, 5.68], [-4.009, -6.014, 5.686], [-8.018, -6.016, 5.674], [-1.996, -5.99, 7.108], [-10.024, -10.048, 7.11], [-6.012, -10.0, 7.11], [-1.995, -2.027, 7.109], [-6.022, -6.035, 7.11], [-6.024, -1.981, 7.11], [-6.013, -12.029, 8.493], [-10.019, -8.018, 8.492], [-6.022, -4.008, 8.491], [-1.975, -4.008, 8.583], [-6.023, -8.018, 8.586], [-10.038, -12.028, 8.587], [-4.047, -4.003, 9.929], [-3.96, -0.023, 9.959], [-3.955, -7.99, 9.96], [-8.081, -8.025, 9.99], [-4.076, -12.026, 9.994], [-7.949, -4.008, 10.016], [-4.083, -2.022, 11.37], [-4.062, -5.987, 11.366], [-8.047, -10.053, 11.398], [-4.027, -9.993, 11.402], [-8.041, -6.028, 11.454], [-8.035, -1.992, 11.461], [-2.101, -2.39, 13.265], [-2.095, -5.598, 13.274], [-6.029, -9.614, 13.271], [-6.06, -1.63, 13.387], [-6.052, -6.375, 13.352], [-10.048, -10.406, 13.288], [-4.154, -4.061, 15.926], [-8.023, -11.326, 16.049], [-4.031, -8.902, 16.086], [-8.078, -6.585, 16.083], [-8.093, -1.572, 16.113], [-9.364, -8.983, 17.602], [-5.356, -6.443, 17.55], [-9.447, -4.068, 17.454], [-5.364, -1.647, 17.564], [-5.399, -11.185, 17.669], [-2.61, -6.494, 19.896], [-6.631, -4.146, 19.886], [-2.605, -1.769, 19.924], [-10.6, -11.36, 19.926], [-6.61, -8.954, 19.957], [-7.926, -11.344, 21.444], [-3.884, -8.884, 21.421], [-7.967, -6.458, 21.445], [-3.971, -4.123, 21.445], [-7.915, -1.726, 21.418], [-9.208, -8.953, 23.795], [-5.104, -6.528, 23.782], [-1.067, -4.224, 23.76], [-5.197, -1.789, 23.824], [-5.112, -11.4, 23.656]]}}, {"contact_face": "(11-20)", "contact_strains_percent": [2.2, -3.1], "area_angstrom2": 96.5, "formula": "As48Bi36Ga48", "electron_barrier_eV": 0.55, "hole_barrier_eV": 0.68, "interface_energy_J_per_m2": 0.71, "rough_electron_barriers_at_the_semiconductors_upper_and_lower_faces_from_the_field_in_its_middle_eV": [0.73, 0.36], "k_mesh": [4, 2, 1], "largest_force_eV_per_angstrom": 0.064, "relaxation_settled": true, "thickest_mixed_layer_angstrom": 0.0, "contact_atoms": 36, "contact_atoms_over_3.6_angstrom_from_the_semiconductors": 24, "structure_from_the_learned_potential": {"lattice_angstrom": [[8.019, 0.0, 0.0], [0.0, 12.029, 0.0], [0.82, 2.175, 38.013]], "species": ["Bi", "Bi", "Bi", "Bi", "Bi", "Bi", "Bi", "Bi", "Bi", "Bi", "Bi", "Bi", "As", "As", "As", "As", "As", "As", "Ga", "Ga", "Ga", "Ga", "Ga", "Ga", "As", "As", "As", "As", "As", "As", "Ga", "Ga", "Ga", "Ga", "Ga", "Ga", "As", "As", "As", "As", "As", "As", "Ga", "Ga", "Ga", "Ga", "Ga", "Ga", "As", "As", "As", "As", "As", "As", "Ga", "Ga", "Ga", "Ga", "Ga", "Ga", "As", "As", "As", "As", "As", "As", "Ga", "Ga", "Ga", "Ga", "Ga", "Ga", "As", "As", "As", "As", "As", "As", "Ga", "Ga", "Ga", "Ga", "Ga", "Ga", "As", "As", "As", "As", "As", "As", "Ga", "Ga", "Ga", "Ga", "Ga", "Ga", "As", "As", "As", "As", "As", "As", "Ga", "Ga", "Ga", "Ga", "Ga", "Ga", "Bi", "Bi", "Bi", "Bi", "Bi", "Bi", "Bi", "Bi", "Bi", "Bi", "Bi", "Bi", "Bi", "Bi", "Bi", "Bi", "Bi", "Bi", "Bi", "Bi", "Bi", "Bi", "Bi", "Bi"], "cartesian_positions_angstrom": [[7.558, 6.944, -16.651], [4.929, 2.975, -16.665], [2.274, 11.055, -16.637], [5.181, 8.84, -16.697], [7.867, 0.838, -16.699], [2.517, 4.843, -16.625], [3.568, 12.003, -13.258], [4.422, 8.022, -13.228], [4.415, 3.982, -13.215], [7.542, 3.987, -13.257], [7.542, 8.039, -13.231], [0.445, 12.006, -13.216], [7.951, 6.001, -11.396], [8.021, 2.002, -11.377], [4.013, 10.026, -11.361], [4.062, 6.007, -11.341], [4.033, 1.967, -11.358], [0.002, 10.019, -11.324], [1.996, 6.009, -9.98], [2.017, 2.068, -9.942], [6.028, 1.937, -9.917], [2.004, 9.954, -9.913], [6.021, 10.091, -9.909], [6.015, 6.013, -9.881], [2.011, 0.002, -8.582], [6.024, 3.978, -8.539], [6.015, 8.045, -8.536], [2.0, 4.035, -8.526], [2.003, 7.977, -8.516], [6.015, 12.03, -8.464], [4.02, 4.01, -7.093], [4.019, 8.013, -7.083], [8.013, 4.006, -7.081], [0.033, -0.001, -7.083], [8.01, 8.018, -7.081], [3.981, 0.004, -7.078], [4.003, 2.009, -5.683], [4.016, 6.009, -5.683], [4.003, 10.021, -5.685], [8.028, 2.001, -5.682], [8.015, 6.012, -5.682], [8.027, 10.022, -5.682], [6.015, 10.024, -4.253], [6.015, 2.005, -4.253], [6.015, 6.015, -4.253], [2.005, 10.024, -4.253], [2.005, 2.005, -4.253], [2.005, 6.015, -4.253], [6.015, 0.0, -2.835], [6.015, 4.01, -2.835], [6.015, 8.019, -2.835], [2.005, 12.029, -2.835], [2.005, 4.01, -2.835], [2.005, 8.019, -2.835], [0.0, 8.019, -1.418], [0.0, 0.0, -1.418], [0.0, 4.01, -1.418], [4.01, 8.019, -1.418], [4.01, 0.0, -1.418], [4.01, 4.01, -1.418], [0.0, 10.024, 0.0], [0.0, 2.005, 0.0], [0.0, 6.015, 0.0], [4.01, 10.024, 0.0], [4.01, 2.005, 0.0], [4.01, 6.015, 0.0], [2.005, 6.015, 1.418], [2.005, 10.024, 1.418], [2.005, 2.005, 1.418], [6.015, 6.015, 1.418], [6.015, 10.024, 1.418], [6.015, 2.005, 1.418], [2.005, 8.019, 2.835], [2.005, 12.029, 2.835], [2.005, 4.01, 2.835], [6.015, 8.019, 2.835], [6.015, 12.029, 2.835], [6.015, 4.01, 2.835], [4.01, 4.01, 4.253], [4.01, 8.019, 4.253], [4.01, 0.0, 4.253], [8.019, 4.01, 4.253], [8.019, 8.019, 4.253], [8.019, 0.0, 4.253], [3.996, 6.014, 5.674], [4.0, 10.026, 5.672], [3.989, 2.003, 5.672], [8.027, 6.014, 5.669], [8.032, 10.026, 5.678], [8.035, 2.003, 5.674], [6.01, 2.006, 7.045], [6.014, 5.983, 7.066], [6.012, 10.065, 7.07], [1.997, 6.061, 7.112], [2.011, 9.987, 7.118], [2.003, 2.006, 7.135], [6.014, 8.022, 8.411], [5.976, 3.961, 8.505], [1.988, 4.066, 8.532], [2.016, 11.98, 8.542], [6.046, 0.055, 8.518], [2.001, 8.021, 8.636], [7.978, 3.98, 9.922], [4.042, 0.036, 9.942], [4.115, 7.955, 9.937], [7.908, 8.068, 9.945], [3.987, 4.058, 9.966], [0.017, 12.004, 9.981], [4.629, 10.023, 11.722], [7.395, 6.007, 11.732], [0.445, 2.028, 11.79], [3.521, 2.015, 11.784], [7.673, 10.022, 11.849], [4.35, 6.014, 11.849], [4.665, 2.969, 14.758], [7.097, 1.156, 14.754], [4.369, 9.175, 14.841], [1.972, 11.03, 14.767], [7.424, 7.056, 14.851], [1.769, 5.151, 14.742], [3.102, 1.171, 16.726], [5.821, 5.225, 16.76], [0.494, 9.348, 16.832], [3.263, 6.843, 16.794], [5.97, 11.007, 16.777], [0.626, 2.984, 16.704], [7.127, 1.175, 19.367], [1.82, 5.245, 19.377], [4.441, 9.179, 19.388], [7.273, 6.933, 19.355], [1.945, 10.96, 19.442], [4.638, 2.971, 19.378]]}, "structure_relaxed_in_r2scan": {"lattice_angstrom": [[8.019, 0.0, 0.0], [0.0, 12.029, 0.0], [0.985, 2.783, 37.633]], "species": ["Bi", "Bi", "Bi", "Bi", "Bi", "Bi", "Bi", "Bi", "Bi", "Bi", "Bi", "Bi", "As", "As", "As", "As", "As", "As", "Ga", "Ga", "Ga", "Ga", "Ga", "Ga", "As", "As", "As", "As", "As", "As", "Ga", "Ga", "Ga", "Ga", "Ga", "Ga", "As", "As", "As", "As", "As", "As", "Ga", "Ga", "Ga", "Ga", "Ga", "Ga", "As", "As", "As", "As", "As", "As", "Ga", "Ga", "Ga", "Ga", "Ga", "Ga", "As", "As", "As", "As", "As", "As", "Ga", "Ga", "Ga", "Ga", "Ga", "Ga", "As", "As", "As", "As", "As", "As", "Ga", "Ga", "Ga", "Ga", "Ga", "Ga", "As", "As", "As", "As", "As", "As", "Ga", "Ga", "Ga", "Ga", "Ga", "Ga", "As", "As", "As", "As", "As", "As", "Ga", "Ga", "Ga", "Ga", "Ga", "Ga", "Bi", "Bi", "Bi", "Bi", "Bi", "Bi", "Bi", "Bi", "Bi", "Bi", "Bi", "Bi", "Bi", "Bi", "Bi", "Bi", "Bi", "Bi", "Bi", "Bi", "Bi", "Bi", "Bi", "Bi"], "cartesian_positions_angstrom": [[7.159, 6.236, -16.222], [4.698, 2.197, -16.329], [2.169, 10.292, -16.122], [4.949, 8.244, -16.858], [7.611, -0.073, -16.479], [2.086, 3.823, -16.264], [3.501, 11.986, -13.271], [3.824, 7.967, -13.185], [4.497, 4.044, -13.075], [7.667, 4.125, -13.064], [6.642, 8.515, -14.21], [0.375, 12.046, -13.03], [8.019, 6.347, -11.515], [8.067, 2.092, -11.258], [3.982, 10.034, -11.375], [4.089, 6.035, -11.235], [4.086, 1.972, -11.34], [0.068, 9.796, -11.515], [1.909, 5.992, -10.001], [2.083, 2.116, -9.889], [6.054, 1.996, -9.856], [1.94, 10.003, -9.951], [6.143, 10.087, -10.039], [6.183, 6.081, -9.932], [2.029, 0.022, -8.566], [6.048, 4.054, -8.52], [6.034, 8.096, -8.542], [2.034, 4.075, -8.468], [2.021, 8.0, -8.538], [6.032, 12.008, -8.503], [4.053, 4.047, -7.078], [4.026, 8.039, -7.117], [8.03, 4.022, -7.073], [0.036, 0.01, -7.103], [8.035, 8.048, -7.109], [4.009, 0.002, -7.098], [4.015, 2.016, -5.686], [4.022, 6.045, -5.673], [4.006, 10.03, -5.68], [8.024, 2.009, -5.675], [8.017, 6.038, -5.678], [8.032, 10.039, -5.678], [6.015, 10.024, -4.253], [6.015, 2.005, -4.253], [6.015, 6.015, -4.253], [2.005, 10.024, -4.253], [2.005, 2.005, -4.253], [2.005, 6.015, -4.253], [6.015, 0.0, -2.835], [6.015, 4.01, -2.835], [6.015, 8.019, -2.835], [2.005, 12.029, -2.835], [2.005, 4.01, -2.835], [2.005, 8.019, -2.835], [0.0, 8.019, -1.418], [0.0, 0.0, -1.418], [0.0, 4.01, -1.418], [4.01, 8.019, -1.418], [4.01, 0.0, -1.418], [4.01, 4.01, -1.418], [0.0, 10.024, 0.0], [0.0, 2.005, 0.0], [0.0, 6.015, 0.0], [4.01, 10.024, 0.0], [4.01, 2.005, 0.0], [4.01, 6.015, 0.0], [2.005, 6.015, 1.418], [2.005, 10.024, 1.418], [2.005, 2.005, 1.418], [6.015, 6.015, 1.418], [6.015, 10.024, 1.418], [6.015, 2.005, 1.418], [2.005, 8.019, 2.835], [2.005, 12.029, 2.835], [2.005, 4.01, 2.835], [6.015, 8.019, 2.835], [6.015, 12.029, 2.835], [6.015, 4.01, 2.835], [4.01, 4.01, 4.253], [4.01, 8.019, 4.253], [4.01, 0.0, 4.253], [8.019, 4.01, 4.253], [8.019, 8.019, 4.253], [8.019, 0.0, 4.253], [4.005, 6.019, 5.676], [4.005, 10.026, 5.678], [3.997, 2.006, 5.668], [8.026, 6.02, 5.675], [8.029, 10.026, 5.671], [8.038, 2.01, 5.67], [6.016, 2.024, 7.054], [6.017, 6.004, 7.092], [6.023, 10.054, 7.087], [2.005, 6.08, 7.115], [2.003, 9.987, 7.118], [2.011, 2.023, 7.129], [6.011, 8.033, 8.457], [5.979, 3.982, 8.522], [2.0, 4.077, 8.518], [2.011, 11.999, 8.523], [6.088, 0.06, 8.503], [1.997, 8.037, 8.643], [8.004, 3.942, 9.92], [4.062, -0.04, 9.871], [4.096, 8.073, 9.984], [7.917, 8.032, 9.992], [3.983, 4.124, 9.982], [0.041, 12.033, 10.01], [4.644, 10.105, 11.78], [7.321, 5.968, 11.77], [0.481, 2.054, 11.828], [3.504, 1.991, 11.661], [7.678, 10.037, 11.859], [4.29, 6.076, 11.85], [4.683, 2.784, 14.461], [6.941, 0.727, 14.588], [4.32, 8.894, 14.809], [2.057, 10.948, 14.736], [7.591, 7.139, 14.801], [1.793, 5.067, 14.573], [3.136, 1.194, 16.542], [5.91, 5.254, 16.578], [0.597, 9.374, 16.889], [3.218, 6.696, 16.775], [5.869, 10.731, 16.736], [0.514, 2.785, 16.341], [7.224, 1.21, 18.932], [1.664, 4.895, 19.226], [4.134, 8.728, 19.418], [7.096, 6.562, 19.125], [1.866, 10.74, 19.633], [4.606, 2.765, 19.42]]}}, {"contact_face": "(10-11)", "contact_strains_percent": [3.3, -1.1], "area_angstrom2": 80.4, "formula": "As40Bi31Ga40", "electron_barrier_eV": 0.84, "hole_barrier_eV": 0.39, "interface_energy_J_per_m2": 0.73, "rough_electron_barriers_at_the_semiconductors_upper_and_lower_faces_from_the_field_in_its_middle_eV": [0.75, 0.92], "k_mesh": [4, 4, 1], "largest_force_eV_per_angstrom": 0.057, "relaxation_settled": true, "thickest_mixed_layer_angstrom": 0.0, "contact_atoms": 31, "contact_atoms_over_3.6_angstrom_from_the_semiconductors": 21, "structure_from_the_learned_potential": {"lattice_angstrom": [[4.01, 8.019, 0.0], [-8.019, 4.01, 0.0], [1.391, -5.485, 37.613]], "species": ["Bi", "Bi", "Bi", "Bi", "Bi", "Bi", "Bi", "As", "Ga", "Ga", "Ga", "Ga", "Ga", "As", "As", "As", "As", "As", "Ga", "Ga", "Ga", "Ga", "Ga", "As", "As", "As", "As", "As", "Ga", "Ga", "Ga", "Ga", "Ga", "As", "As", "As", "As", "As", "Ga", "Ga", "Ga", "Ga", "Ga", "As", "As", "As", "As", "As", "Ga", "Ga", "Ga", "Ga", "Ga", "As", "As", "As", "As", "As", "Ga", "Ga", "Ga", "Ga", "Ga", "As", "As", "As", "As", "As", "Ga", "Ga", "Ga", "Ga", "Ga", "As", "As", "As", "As", "As", "Ga", "Ga", "Ga", "Ga", "Ga", "As", "As", "As", "As", "Bi", "Bi", "Bi", "Bi", "Bi", "Bi", "Bi", "Bi", "Bi", "Bi", "Bi", "Bi", "Bi", "Bi", "Bi", "Bi", "Bi", "Bi", "Bi", "Bi", "Bi", "Bi", "Bi", "Bi"], "cartesian_positions_angstrom": [[0.697, 3.28, -13.563], [0.651, 8.06, -13.526], [-3.455, 4.835, -13.486], [-4.022, 9.448, -11.842], [-0.085, 5.773, -11.701], [-4.067, 2.352, -11.707], [0.059, 1.128, -11.621], [-4.083, 6.639, -11.332], [-1.936, 2.052, -10.022], [2.033, 5.933, -9.959], [-6.027, 6.033, -9.946], [-2.157, 6.135, -9.915], [-2.189, 10.02, -9.903], [1.998, 8.017, -8.597], [-2.002, 4.046, -8.572], [-5.99, 4.016, -8.518], [1.962, 3.993, -8.474], [-1.953, 8.06, -8.454], [3.993, 8.03, -7.127], [-3.988, 3.975, -7.098], [-4.015, 8.012, -7.082], [-0.03, 4.026, -7.077], [0.06, 8.01, -7.075], [-3.993, 1.992, -5.665], [-4.006, 5.994, -5.682], [-4.015, 10.035, -5.685], [-0.014, 2.003, -5.682], [0.0, 6.015, -5.658], [2.005, 6.015, -4.253], [-2.005, 2.005, -4.253], [-2.005, 6.015, -4.253], [-2.005, 10.024, -4.253], [-6.015, 6.015, -4.253], [2.005, 8.019, -2.835], [-2.005, 4.01, -2.835], [-2.005, 8.019, -2.835], [-6.015, 4.01, -2.835], [2.005, 4.01, -2.835], [-4.01, 8.019, -1.418], [4.01, 8.019, -1.418], [0.0, 4.01, -1.418], [0.0, 8.019, -1.418], [-4.01, 4.01, -1.418], [-4.01, 10.024, 0.0], [0.0, 2.005, 0.0], [0.0, 6.015, 0.0], [-4.01, 2.005, 0.0], [-4.01, 6.015, 0.0], [-2.005, 6.015, 1.418], [-2.005, 10.024, 1.418], [-6.015, 6.015, 1.418], [2.005, 6.015, 1.418], [-2.005, 2.005, 1.418], [-2.005, 8.019, 2.835], [-6.015, 4.01, 2.835], [2.005, 4.01, 2.835], [2.005, 8.019, 2.835], [-2.005, 4.01, 2.835], [0.0, 4.01, 4.253], [0.0, 8.019, 4.253], [-4.01, 4.01, 4.253], [-4.01, 8.019, 4.253], [0.0, 0.0, 4.253], [0.026, 6.008, 5.676], [-4.002, 2.004, 5.687], [-4.017, 6.012, 5.652], [-4.036, 10.027, 5.669], [-0.008, 2.011, 5.683], [-2.006, 5.965, 7.034], [-2.031, 10.037, 7.06], [-6.007, 6.061, 7.081], [-1.999, 1.986, 7.134], [2.011, 6.027, 7.145], [-2.027, 7.973, 8.397], [-6.034, 4.052, 8.468], [-1.991, 4.011, 8.537], [-5.987, 8.031, 8.579], [2.047, 8.014, 8.611], [-0.082, 8.038, 9.84], [-4.045, 3.966, 9.883], [-3.925, 8.004, 9.936], [0.015, 3.948, 9.991], [0.094, 0.167, 10.036], [-0.486, 9.988, 11.239], [-4.149, 5.952, 11.312], [-0.057, 6.073, 11.311], [-0.405, 2.085, 11.508], [-3.276, 10.014, 11.7], [-2.099, 5.628, 13.098], [-6.271, 6.476, 13.14], [1.851, 6.808, 13.175], [0.568, 9.557, 13.796], [-2.194, 8.36, 14.524], [-7.025, 4.084, 14.901], [0.702, 4.934, 15.257], [-4.775, 8.963, 16.885], [-0.881, 1.812, 16.57], [-0.527, 7.273, 17.068], [-4.615, 4.225, 16.792], [-5.963, 6.58, 18.455], [2.402, 7.571, 18.465], [-1.712, 4.905, 18.633], [-1.68, 10.008, 18.51], [0.565, 4.791, 20.679], [-3.324, 1.795, 20.424], [-3.506, 6.687, 20.425], [-7.162, 4.168, 20.706], [-0.497, 2.5, 22.411], [-0.446, 7.54, 22.166], [-4.331, 4.284, 22.103], [-4.198, 9.633, 22.09]]}, "structure_relaxed_in_r2scan": {"lattice_angstrom": [[4.01, 8.019, 0.0], [-8.019, 4.01, 0.0], [1.318, -5.421, 37.567]], "species": ["Bi", "Bi", "Bi", "Bi", "Bi", "Bi", "Bi", "As", "Ga", "Ga", "Ga", "Ga", "Ga", "As", "As", "As", "As", "As", "Ga", "Ga", "Ga", "Ga", "Ga", "As", "As", "As", "As", "As", "Ga", "Ga", "Ga", "Ga", "Ga", "As", "As", "As", "As", "As", "Ga", "Ga", "Ga", "Ga", "Ga", "As", "As", "As", "As", "As", "Ga", "Ga", "Ga", "Ga", "Ga", "As", "As", "As", "As", "As", "Ga", "Ga", "Ga", "Ga", "Ga", "As", "As", "As", "As", "As", "Ga", "Ga", "Ga", "Ga", "Ga", "As", "As", "As", "As", "As", "Ga", "Ga", "Ga", "Ga", "Ga", "As", "As", "As", "As", "Bi", "Bi", "Bi", "Bi", "Bi", "Bi", "Bi", "Bi", "Bi", "Bi", "Bi", "Bi", "Bi", "Bi", "Bi", "Bi", "Bi", "Bi", "Bi", "Bi", "Bi", "Bi", "Bi", "Bi"], "cartesian_positions_angstrom": [[0.774, 3.185, -13.6], [0.693, 8.046, -13.494], [-3.339, 4.817, -13.428], [-4.022, 9.426, -11.818], [-0.131, 5.749, -11.712], [-4.093, 2.384, -11.73], [0.04, 1.08, -11.62], [-4.098, 6.633, -11.322], [-1.948, 2.062, -10.037], [1.999, 5.954, -9.968], [-6.048, 6.016, -9.942], [-2.164, 6.159, -9.905], [-2.215, 10.044, -9.88], [1.984, 8.029, -8.588], [-2.004, 4.057, -8.567], [-5.985, 4.024, -8.485], [1.954, 3.995, -8.482], [-1.963, 8.078, -8.436], [3.983, 8.035, -7.122], [-3.976, 3.975, -7.088], [-4.031, 8.02, -7.086], [-0.037, 4.033, -7.082], [0.057, 8.014, -7.068], [-3.994, 1.995, -5.655], [-4.006, 6.001, -5.678], [-4.019, 10.039, -5.679], [-0.015, 2.011, -5.678], [-0.0, 6.018, -5.654], [2.005, 6.015, -4.253], [-2.005, 2.005, -4.253], [-2.005, 6.015, -4.253], [-2.005, 10.024, -4.253], [-6.015, 6.015, -4.253], [2.005, 8.019, -2.835], [-2.005, 4.01, -2.835], [-2.005, 8.019, -2.835], [-6.015, 4.01, -2.835], [2.005, 4.01, -2.835], [-4.01, 8.019, -1.418], [4.01, 8.019, -1.418], [0.0, 4.01, -1.418], [0.0, 8.019, -1.418], [-4.01, 4.01, -1.418], [-4.01, 10.024, 0.0], [0.0, 2.005, 0.0], [0.0, 6.015, 0.0], [-4.01, 2.005, 0.0], [-4.01, 6.015, 0.0], [-2.005, 6.015, 1.418], [-2.005, 10.024, 1.418], [-6.015, 6.015, 1.418], [2.005, 6.015, 1.418], [-2.005, 2.005, 1.418], [-2.005, 8.019, 2.835], [-6.015, 4.01, 2.835], [2.005, 4.01, 2.835], [2.005, 8.019, 2.835], [-2.005, 4.01, 2.835], [0.0, 4.01, 4.253], [0.0, 8.019, 4.253], [-4.01, 4.01, 4.253], [-4.01, 8.019, 4.253], [0.0, 0.0, 4.253], [0.023, 6.006, 5.673], [-4.003, 2.004, 5.689], [-4.018, 6.013, 5.65], [-4.034, 10.027, 5.67], [-0.008, 2.01, 5.681], [-2.008, 5.962, 7.033], [-2.03, 10.038, 7.068], [-6.008, 6.059, 7.079], [-1.999, 1.984, 7.133], [2.008, 6.029, 7.136], [-2.039, 7.969, 8.395], [-6.036, 4.053, 8.463], [-1.99, 4.013, 8.533], [-5.992, 8.033, 8.563], [2.049, 8.008, 8.602], [-0.084, 8.031, 9.83], [-4.045, 3.968, 9.882], [-3.938, 8.036, 9.94], [0.017, 3.933, 9.984], [0.093, 0.148, 10.045], [-0.489, 9.98, 11.229], [-4.145, 5.962, 11.299], [-0.061, 6.068, 11.311], [-0.409, 2.081, 11.502], [-3.271, 10.024, 11.698], [-2.101, 5.612, 13.074], [-6.268, 6.459, 13.13], [1.861, 6.818, 13.151], [0.541, 9.545, 13.79], [-2.17, 8.306, 14.58], [-7.019, 4.041, 14.89], [0.744, 4.997, 15.28], [-4.731, 9.005, 16.925], [-0.825, 1.821, 16.584], [-0.543, 7.264, 17.062], [-4.604, 4.179, 16.778], [-6.007, 6.61, 18.416], [2.433, 7.629, 18.465], [-1.719, 4.864, 18.581], [-1.694, 10.016, 18.543], [0.598, 4.764, 20.575], [-3.326, 1.788, 20.432], [-3.489, 6.661, 20.354], [-7.172, 4.147, 20.742], [-0.494, 2.548, 22.349], [-0.458, 7.561, 22.196], [-4.288, 4.348, 22.112], [-4.217, 9.591, 22.061]]}}, {"contact_face": "(10-11)", "contact_strains_percent": [5.0, -6.5], "area_angstrom2": 96.5, "formula": "As47Bi40Ga48", "electron_barrier_eV": 0.73, "hole_barrier_eV": 0.49, "interface_energy_J_per_m2": 0.69, "k_mesh": [4, 4, 1], "largest_force_eV_per_angstrom": 0.046, "relaxation_settled": true, "thickest_mixed_layer_angstrom": 0.0, "contact_atoms": 40, "contact_atoms_over_3.6_angstrom_from_the_semiconductors": 28, "structure_from_the_learned_potential": {"lattice_angstrom": [[4.01, 8.019, 0.0], [-8.019, 8.019, 0.0], [-2.445, 5.198, 38.161]], "species": ["Bi", "Bi", "Bi", "Bi", "Bi", "Bi", "Bi", "Bi", "Bi", "Bi", "Ga", "Ga", "Ga", "Ga", "Ga", "Ga", "As", "As", "As", "As", "As", "As", "Ga", "Ga", "Ga", "Ga", "Ga", "Ga", "As", "As", "As", "As", "As", "As", "Ga", "Ga", "Ga", "Ga", "Ga", "Ga", "As", "As", "As", "As", "As", "As", "Ga", "Ga", "Ga", "Ga", "Ga", "Ga", "As", "As", "As", "As", "As", "As", "Ga", "Ga", "Ga", "Ga", "Ga", "Ga", "As", "As", "As", "As", "As", "As", "Ga", "Ga", "Ga", "Ga", "Ga", "Ga", "As", "As", "As", "As", "As", "As", "Ga", "Ga", "Ga", "Ga", "Ga", "Ga", "As", "As", "As", "As", "As", "As", "Ga", "Ga", "Ga", "Ga", "Ga", "Ga", "As", "As", "As", "As", "As", "Bi", "Bi", "Bi", "Bi", "Bi", "Bi", "Bi", "Bi", "Bi", "Bi", "Bi", "Bi", "Bi", "Bi", "Bi", "Bi", "Bi", "Bi", "Bi", "Bi", "Bi", "Bi", "Bi", "Bi", "Bi", "Bi", "Bi", "Bi", "Bi", "Bi"], "cartesian_positions_angstrom": [[-3.368, 14.709, -14.076], [0.832, 3.178, -13.833], [0.304, 7.961, -13.748], [-3.407, 4.488, -13.589], [-4.01, 10.212, -11.865], [-0.125, 5.631, -11.851], [0.062, 1.228, -11.687], [-0.098, 10.207, -11.723], [-4.098, 6.779, -11.72], [-3.997, 13.292, -11.518], [-1.954, 2.043, -10.044], [1.854, 5.963, -9.993], [-5.984, 9.988, -9.944], [-2.136, 6.092, -9.974], [-5.94, 5.982, -9.894], [-2.196, 10.082, -9.853], [1.994, 8.019, -8.609], [-2.007, 4.036, -8.583], [1.97, 3.985, -8.526], [-1.977, 8.046, -8.506], [-6.004, 8.003, -8.494], [-1.962, 12.043, -8.438], [3.989, 8.017, -7.12], [-0.019, 4.013, -7.1], [0.038, 8.02, -7.101], [-4.033, 12.043, -7.084], [-4.001, 8.009, -7.075], [-3.958, 3.986, -7.063], [-0.016, 2.001, -5.688], [-0.001, 6.014, -5.681], [0.016, 10.006, -5.664], [-3.997, 6.003, -5.667], [-4.01, 10.026, -5.676], [-4.02, 14.046, -5.677], [-6.015, 6.015, -4.253], [-6.015, 10.024, -4.253], [2.005, 6.015, -4.253], [-2.005, 2.005, -4.253], [-2.005, 6.015, -4.253], [-2.005, 10.024, -4.253], [-6.015, 8.019, -2.835], [2.005, 4.01, -2.835], [2.005, 8.019, -2.835], [-2.005, 4.01, -2.835], [-2.005, 8.019, -2.835], [-2.005, 12.029, -2.835], [-4.01, 4.01, -1.418], [-4.01, 8.019, -1.418], [-4.01, 12.029, -1.418], [0.0, 0.0, -1.418], [0.0, 4.01, -1.418], [0.0, 8.019, -1.418], [-4.01, 6.015, 0.0], [-4.01, 10.024, 0.0], [-4.01, 14.034, 0.0], [0.0, 2.005, 0.0], [0.0, 6.015, 0.0], [0.0, 10.024, 0.0], [-2.005, 2.005, 1.418], [-2.005, 6.015, 1.418], [-2.005, 10.024, 1.418], [-6.015, 6.015, 1.418], [-6.015, 10.024, 1.418], [2.005, 6.015, 1.418], [-2.005, 4.01, 2.835], [-2.005, 8.019, 2.835], [-2.005, 12.029, 2.835], [-6.015, 8.019, 2.835], [2.005, 4.01, 2.835], [2.005, 8.019, 2.835], [0.0, 0.0, 4.253], [0.0, 4.01, 4.253], [0.0, 8.019, 4.253], [-4.01, 4.01, 4.253], [-4.01, 8.019, 4.253], [-4.01, 12.029, 4.253], [-0.015, 2.007, 5.659], [-0.016, 6.023, 5.685], [0.011, 10.023, 5.69], [-3.991, 6.002, 5.681], [-3.996, 10.024, 5.671], [-4.031, 14.033, 5.659], [-6.026, 10.035, 7.042], [-2.017, 13.977, 7.039], [1.991, 6.074, 7.091], [-1.998, 10.011, 7.107], [-1.987, 2.013, 7.121], [-2.002, 6.021, 7.146], [-6.052, 7.975, 8.389], [1.998, 4.045, 8.447], [-1.983, 12.014, 8.535], [-1.963, 3.998, 8.581], [2.011, 8.055, 8.585], [-1.996, 8.032, 8.576], [-4.111, 8.032, 9.83], [-4.045, 11.949, 9.873], [-7.95, 8.018, 9.924], [0.078, 4.0, 9.971], [0.036, 11.925, 9.982], [0.017, 8.177, 10.043], [-4.6, 9.975, 11.224], [-3.995, 13.939, 11.288], [-4.012, 6.047, 11.272], [0.004, 6.079, 11.368], [-0.487, 10.101, 11.514], [0.617, 1.972, 11.741], [-2.11, 6.836, 13.1], [-1.959, 13.509, 13.101], [-2.376, 2.274, 13.229], [2.039, 6.308, 13.191], [-3.563, 9.746, 13.742], [-6.07, 8.163, 14.67], [1.542, 3.723, 14.87], [-3.072, 4.7, 15.101], [0.447, 8.478, 15.362], [-1.132, 10.624, 16.958], [-4.224, 7.374, 17.009], [-4.342, 12.08, 17.043], [-0.867, 0.617, 16.798], [-0.538, 5.198, 16.701], [-1.489, 8.363, 18.964], [-1.442, 13.312, 18.866], [-5.531, 9.815, 18.699], [2.338, 6.437, 18.705], [-1.696, 3.044, 18.594], [-3.3, 10.106, 20.744], [-3.4, 14.931, 20.659], [0.617, 3.64, 20.628], [0.925, 8.673, 20.814], [-3.026, 5.406, 20.682], [-4.017, 7.75, 22.543], [-4.638, 12.894, 22.552], [-0.249, 1.574, 22.699], [0.447, 6.278, 22.676], [-0.227, 11.202, 22.411]]}, "structure_relaxed_in_r2scan": {"lattice_angstrom": [[4.01, 8.019, 0.0], [-8.019, 8.019, 0.0], [-2.432, 5.266, 38.106]], "species": ["Bi", "Bi", "Bi", "Bi", "Bi", "Bi", "Bi", "Bi", "Bi", "Bi", "Ga", "Ga", "Ga", "Ga", "Ga", "Ga", "As", "As", "As", "As", "As", "As", "Ga", "Ga", "Ga", "Ga", "Ga", "Ga", "As", "As", "As", "As", "As", "As", "Ga", "Ga", "Ga", "Ga", "Ga", "Ga", "As", "As", "As", "As", "As", "As", "Ga", "Ga", "Ga", "Ga", "Ga", "Ga", "As", "As", "As", "As", "As", "As", "Ga", "Ga", "Ga", "Ga", "Ga", "Ga", "As", "As", "As", "As", "As", "As", "Ga", "Ga", "Ga", "Ga", "Ga", "Ga", "As", "As", "As", "As", "As", "As", "Ga", "Ga", "Ga", "Ga", "Ga", "Ga", "As", "As", "As", "As", "As", "As", "Ga", "Ga", "Ga", "Ga", "Ga", "Ga", "As", "As", "As", "As", "As", "Bi", "Bi", "Bi", "Bi", "Bi", "Bi", "Bi", "Bi", "Bi", "Bi", "Bi", "Bi", "Bi", "Bi", "Bi", "Bi", "Bi", "Bi", "Bi", "Bi", "Bi", "Bi", "Bi", "Bi", "Bi", "Bi", "Bi", "Bi", "Bi", "Bi"], "cartesian_positions_angstrom": [[-3.287, 14.674, -14.084], [0.898, 3.093, -13.9], [0.34, 7.893, -13.743], [-3.344, 4.501, -13.549], [-3.982, 10.24, -11.849], [-0.158, 5.566, -11.858], [0.026, 1.211, -11.706], [-0.115, 10.194, -11.751], [-4.118, 6.838, -11.731], [-4.02, 13.294, -11.502], [-1.984, 2.067, -10.019], [1.82, 5.977, -9.995], [-6.012, 10.004, -9.949], [-2.148, 6.114, -9.994], [-5.948, 5.994, -9.906], [-2.207, 10.088, -9.802], [1.987, 8.031, -8.601], [-2.015, 4.064, -8.569], [1.966, 3.995, -8.517], [-1.978, 8.045, -8.488], [-6.007, 8.014, -8.491], [-1.956, 12.063, -8.418], [3.985, 8.022, -7.12], [-0.026, 4.017, -7.101], [0.036, 8.025, -7.09], [-4.035, 12.051, -7.088], [-4.007, 8.014, -7.07], [-3.952, 3.989, -7.055], [-0.017, 2.006, -5.684], [0.001, 6.017, -5.674], [0.016, 10.01, -5.655], [-3.998, 6.008, -5.658], [-4.011, 10.034, -5.672], [-4.02, 14.051, -5.672], [-6.015, 6.015, -4.253], [-6.015, 10.024, -4.253], [2.005, 6.015, -4.253], [-2.005, 2.005, -4.253], [-2.005, 6.015, -4.253], [-2.005, 10.024, -4.253], [-6.015, 8.019, -2.835], [2.005, 4.01, -2.835], [2.005, 8.019, -2.835], [-2.005, 4.01, -2.835], [-2.005, 8.019, -2.835], [-2.005, 12.029, -2.835], [-4.01, 4.01, -1.418], [-4.01, 8.019, -1.418], [-4.01, 12.029, -1.418], [0.0, 0.0, -1.418], [0.0, 4.01, -1.418], [0.0, 8.019, -1.418], [-4.01, 6.015, 0.0], [-4.01, 10.024, 0.0], [-4.01, 14.034, 0.0], [0.0, 2.005, 0.0], [0.0, 6.015, 0.0], [0.0, 10.024, 0.0], [-2.005, 2.005, 1.418], [-2.005, 6.015, 1.418], [-2.005, 10.024, 1.418], [-6.015, 6.015, 1.418], [-6.015, 10.024, 1.418], [2.005, 6.015, 1.418], [-2.005, 4.01, 2.835], [-2.005, 8.019, 2.835], [-2.005, 12.029, 2.835], [-6.015, 8.019, 2.835], [2.005, 4.01, 2.835], [2.005, 8.019, 2.835], [0.0, 0.0, 4.253], [0.0, 4.01, 4.253], [0.0, 8.019, 4.253], [-4.01, 4.01, 4.253], [-4.01, 8.019, 4.253], [-4.01, 12.029, 4.253], [-0.012, 2.008, 5.657], [-0.014, 6.024, 5.681], [0.013, 10.023, 5.686], [-3.992, 6.004, 5.676], [-3.997, 10.024, 5.672], [-4.03, 14.034, 5.656], [-6.026, 10.034, 7.051], [-2.018, 13.972, 7.038], [1.993, 6.073, 7.093], [-1.995, 10.011, 7.106], [-1.984, 2.013, 7.117], [-2.001, 6.02, 7.14], [-6.059, 7.972, 8.384], [2.003, 4.043, 8.444], [-1.977, 12.016, 8.53], [-1.961, 4.002, 8.563], [2.013, 8.056, 8.574], [-1.994, 8.031, 8.566], [-4.112, 8.028, 9.826], [-4.038, 11.947, 9.878], [-7.954, 8.031, 9.93], [0.076, 3.992, 9.963], [0.048, 11.915, 9.98], [0.021, 8.185, 10.041], [-4.598, 9.968, 11.215], [-3.996, 13.943, 11.283], [-3.994, 6.049, 11.266], [-0.013, 6.079, 11.343], [-0.483, 10.105, 11.513], [0.618, 1.978, 11.74], [-2.112, 6.852, 13.118], [-1.955, 13.487, 13.067], [-2.368, 2.29, 13.241], [2.012, 6.341, 13.173], [-3.583, 9.736, 13.747], [-6.083, 8.156, 14.63], [1.52, 3.737, 14.857], [-3.11, 4.701, 15.113], [0.476, 8.465, 15.372], [-1.153, 10.583, 16.941], [-4.272, 7.389, 16.994], [-4.344, 12.138, 16.993], [-0.843, 0.61, 16.815], [-0.578, 5.205, 16.678], [-1.502, 8.33, 18.965], [-1.473, 13.3, 18.843], [-5.542, 9.861, 18.642], [2.308, 6.43, 18.726], [-1.708, 3.056, 18.588], [-3.313, 10.122, 20.701], [-3.415, 14.866, 20.658], [0.595, 3.624, 20.609], [0.911, 8.665, 20.79], [-3.015, 5.42, 20.606], [-3.999, 7.757, 22.513], [-4.591, 12.836, 22.585], [-0.216, 1.562, 22.728], [0.434, 6.271, 22.661], [-0.167, 11.243, 22.388]]}}], "notes_on_the_results": {"notes": ["in cell 1 the two interfaces together are rich in the semiconductor's anions, as the search could choose among a face's endings and add atoms; a real contact with fewer to draw on could have another barrier", "the chemical potentials given are in the middle of the range that the two crystals allow; the search could add or remove atoms at those, as if from a reservoir, and the interface energy includes what that gained; had the two crystals been their only source, with pure elements left over, the same cells would give about 0.8 J/m², or less if those elements reacted in turn", "at electron barriers under 0.23 eV the Fermi level is inside r²SCAN's own conduction band, whose electrons may hold the barrier up", "the calculated gap is 0.2 to 0.4 eV narrower than the measured one"]}, "run_times": ["structure search with the learned potential PET-MAD, 5 runs (111 to 144 atoms): 434 to 671 s each on 16 vCPUs (AMD EPYC, Intel Xeon).", "r²SCAN relaxation in our DFT code, 4 runs (111 to 144 atoms): 153 to 713 s each on 16 vCPUs (AMD EPYC).", "r²SCAN single point in our DFT code (144 atoms): 226 s on 60 vCPUs (AMD EPYC).", "r²SCAN single point in our DFT code, 2 runs (111 to 132 atoms): 160 to 205 s each on 16 vCPUs (AMD EPYC).", "r²SCAN single point in our DFT code (135 atoms): 159 s on 60 vCPUs (AMD EPYC)."]}